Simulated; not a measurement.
{"material": "HfO2 with Ti on 6.25% of the cation sites, as a (001) film at +1% biaxial strain", "series": ["Fluorite oxides with 2 Ti on cation sites, in a cell of 32 formula units, as a (001) film at +1% strain: the host changes", "HfO2 with 2 X on cation sites, in a cell of 32 formula units, as a (001) film at +1% strain: the element X changes", "HfO2 with 2 Ti on cation sites, in a cell of 32 formula units, as a (001) film: the strain changes"], "method": "Plane-wave PAW DFT in our DFT code, with static nuclei, in a neutral periodic cell of 32 formula units, Hf30Ti2O64. Structures were searched with the learned potential PET-MAD, which also proposed the steps, and relaxed on r²SCAN+rVV10's forces at the k-point (¼, ¼, ¼). Values in r²SCAN, PBEsol and LDA are each relaxed again in that functional, on its own lattice, and HSE06's are single points on the r²SCAN+rVV10 structures. Energies, gaps and charges are taken on four k-points that include Γ, after a search for lower electronic states, which also tries spin in the main method, and in the others if the gap is narrow. A gap is between the last filled and the first empty level there, a defect's included. The smooth cutoff is centred at 570 eV, or 510 eV in HSE06. The film is a bulk cell with no surfaces, whose plane is held at this strain from the same composition's stress-free polar phase (positive is tensile). It can stretch and shear out of that plane. The polar phase's long axis is a, its polar and spacer layers alternate along b, and its polar axis is c. Space groups are those of the pure oxides. Each phase was tested for a plateau by relaxing its atoms further, towards 0.001 eV/Å, and then its cell if they moved, and any fall of over 0.5 meV per formula unit was kept. The cations are in one fixed quasi-random arrangement. Coordinations are Hoppe's effective ones, with their weighted bond lengths. The search for the tetragonal phase leans against forms in which Hf and Zr lose their eighth bond, and of two searches for a sevenfold phase, one that keeps it whole is preferred to one that half collapses. Each rival phase is clamped to the same plane, in the lowest of the orientations that fit it best. The polar phase has the film's named orientation, and is listed again in its own lowest one, which is the fair match for its rivals. Lattices are in the first one's axes. The orientations that are tried follow the pure phase's shape and symmetry, so with dopants or vacancies an untried one can lie lower. The other methods keep the main one's orientations, which needn't be their lowest, as the functionals differ in how far they favour a denser one. A phase that wasn't found may last in an orientation that fits less well. Two cells' levels are lined up by the mean electrostatic potential at their O atoms. There is no vibrational, surface or interface energy.", "known_errors": ["The checks against measurements give mean differences, for r²SCAN+rVV10 unless another method is named. Our marks were set beforehand. A value's is in brackets, and changes between compositions or stresses have to be within 50% of their size, with 80% going the right way.", "The polar phase's lattice constants, against measured ones of HfO2 with Ce, Y or Zr and of ZrO2: 0.6% off on 16 values (mark 1%). This met our marks.", "The HSE06 gap, against a film of Hf0.5Zr0.5O2: 6% too high on 1 value (mark 10%). This met our marks.", "The tetragonal phase's energy over the monoclinic's at 0 K, against the heats of that change in hot HfO2 and ZrO2: 28% too high on 2 values (mark 30%); the change is 98% off. This missed our marks.", "Whether the dopants with which one lab found a high remanent polarisation (Y, La, Sr, Ba, Nd, Sm and Er) favour polar over monoclinic HfO2, at 6.25%, more than those with a low one (Al, Ga, In, Mg, Co and Ni): 42 of 42 pairs go the right way. This met our marks. The order within either group wasn't tested.", "Which way HfO2's phases move with more Y, Sr, Ba, Mg or Ce, against experiment: 5 of 6 go the right way. This met our marks. The wrong one is Mg's.", "Other dopants weren't checked, nor the effects of vacancies or strain.", "VASP's r²SCAN+rVV10 differs by 6% on 23 energies (of 36 meV per formula unit on average).", "In undoped crystals, on 33 energies (of 47 meV per formula unit on average), the differences from the RPA are 6% for r²SCAN+rVV10, 33% for r²SCAN, 13% for PBEsol, 35% for LDA and 50% for HSE06.", "A doped cell's stress-free phases are searched twice, the second time harder. So a lower form may remain.", "Another quasi-random arrangement of the dopants changed 84 energies between phases by 24% on average, and 28 meV per formula unit at most."], "energy_over_the_polar_phase_meV_per_formula_unit": {"monoclinic (P2₁/c)": {"r²SCAN+rVV10": -43.2, "r²SCAN": -54.0, "PBEsol": -59.7, "LDA": -52.2, "HSE06": -60.0, "methods_agree_on_the_sign": "yes"}, "antipolar orthorhombic (Pbca)": {"r²SCAN+rVV10": -18.1, "r²SCAN": -10.6, "PBEsol": -15.5, "LDA": -19.9, "HSE06": -5.6, "methods_agree_on_the_sign": "yes"}, "non-polar orthorhombic (Pbcn)": {"r²SCAN+rVV10": 88.6, "r²SCAN": 50.6, "PBEsol": 84.0, "LDA": 138.0, "HSE06": 15.3, "methods_agree_on_the_sign": "yes"}, "best-oriented polar": {"r²SCAN+rVV10": -5.0, "r²SCAN": -4.8, "PBEsol": -4.6, "LDA": -4.6, "HSE06": -2.2, "methods_agree_on_the_sign": "yes"}}, "lowest_of_these": {"r²SCAN+rVV10": "monoclinic", "r²SCAN": "monoclinic", "PBEsol": "monoclinic", "LDA": "monoclinic", "HSE06": "monoclinic"}, "changes": {"from": "HfO2 with Ti on 6.25% of the cation sites, as a (001) film at 0% biaxial strain", "the monoclinic (P2₁/c) phase's energy over that of the polar phase in the film's named orientation, in meV per formula unit": {"r²SCAN+rVV10": -1.2, "r²SCAN": 1.3, "PBEsol": -1.8, "LDA": -3.5, "HSE06": 0.9, "methods_agree_on_the_sign": "too close to tell"}, "the antipolar orthorhombic (Pbca) phase's energy over that of the polar phase in the film's named orientation, in meV per formula unit": {"r²SCAN+rVV10": -2.7, "r²SCAN": -0.6, "PBEsol": -2.6, "LDA": -4.0, "HSE06": 0.7, "methods_agree_on_the_sign": "too close to tell"}, "the non-polar orthorhombic (Pbcn) phase's energy over that of the polar phase in the film's named orientation, in meV per formula unit": {"r²SCAN+rVV10": 23.9, "r²SCAN": 26.1, "PBEsol": 22.0, "LDA": 20.2, "HSE06": 26.0, "methods_agree_on_the_sign": "yes"}, "the best-oriented polar phase's energy over that of the polar phase in the film's named orientation, in meV per formula unit": {"r²SCAN+rVV10": -5.0, "r²SCAN": -4.8, "PBEsol": -4.6, "LDA": -4.6, "HSE06": -2.2, "methods_agree_on_the_sign": "yes"}, "the polar phase's gap, in eV": {"r²SCAN+rVV10": 0.0, "r²SCAN": 0.02, "PBEsol": 0.0, "LDA": -0.01, "HSE06": -0.01, "methods_agree_on_the_sign": "too close to tell"}, "the polar phase's last filled and first empty levels, in eV": {"HSE06": [-0.02, -0.03]}}, "phases": {"polar orthorhombic (Pca2₁)": {"search": "PET-MAD relaxed 17 starts, of which 17 kept this phase, and r²SCAN+rVV10 refined 1.", "r²SCAN+rVV10": {"a_b_c_A": [5.274, 5.048, 5.005], "angles_deg": [90.3, 90.0, 90.0], "volume_per_cation_site_A3": 33.31, "by_element": {"Ti": {"coordination": 5.6, "bond_A": 2.003, "bader_charge_e": 2.36}, "Hf": {"coordination": 6.7, "bond_A": 2.135, "bader_charge_e": 2.73}, "O": {"coordination": 3.3, "bond_A": 2.125, "bader_charge_e": -1.35}}, "mean_anion_shifts_from_fluorite_A": {"tetragonal_along_a": 0.369, "polar_along_c": 0.268, "antipolar_along_c": 0.275}, "mean_stress_in_the_plane_GPa": 4.2, "rms_shift_from_the_pure_phase_A": 0.06}, "r²SCAN": {"a_b_c_A": [5.295, 5.061, 5.023], "angles_deg": [90.4, 90.0, 90.0]}, "PBEsol": {"a_b_c_A": [5.271, 5.049, 5.001], "angles_deg": [90.3, 90.0, 90.0]}, "LDA": {"a_b_c_A": [5.222, 5.008, 4.951], "angles_deg": [90.2, 90.0, 90.0]}, "gap_eV": {"r²SCAN+rVV10": 3.38, "r²SCAN": 3.4, "PBEsol": 3.0, "LDA": 3.01, "HSE06": 4.66}}, "monoclinic (P2₁/c)": {"search": "PET-MAD relaxed 22 starts, of which 22 kept this phase, and r²SCAN+rVV10 refined 4.", "r²SCAN+rVV10": {"a_b_c_A": [5.274, 5.048, 5.19], "angles_deg": [99.1, 90.0, 90.0], "volume_per_cation_site_A3": 34.12, "by_element": {"Ti": {"coordination": 5.8, "bond_A": 2.02, "bader_charge_e": 2.35}, "Hf": {"coordination": 6.8, "bond_A": 2.132, "bader_charge_e": 2.72}, "O": {"coordination": 3.4, "bond_A": 2.125, "bader_charge_e": -1.35}}, "mean_stress_in_the_plane_GPa": 4.0}, "r²SCAN": {"a_b_c_A": [5.295, 5.061, 5.223], "angles_deg": [99.2, 90.0, 90.0]}, "PBEsol": {"a_b_c_A": [5.271, 5.049, 5.208], "angles_deg": [99.4, 90.0, 90.0]}, "LDA": {"a_b_c_A": [5.222, 5.008, 5.157], "angles_deg": [99.4, 90.0, 90.0]}, "gap_eV": {"r²SCAN+rVV10": 3.4, "r²SCAN": 3.37, "PBEsol": 3.01, "LDA": 3.03, "HSE06": 4.68}, "last_filled_and_first_empty_levels'_shifts_from_the_polar_phase_eV": {"HSE06": [-0.03, -0.01]}}, "antipolar orthorhombic (Pbca)": {"search": "PET-MAD relaxed 18 starts, of which 18 kept this phase, and r²SCAN+rVV10 refined 2.", "r²SCAN+rVV10": {"a_b_c_A": [5.274, 5.048, 4.937], "volume_per_cation_site_A3": 32.87, "by_element": {"Ti": {"coordination": 6.3, "bond_A": 2.048, "bader_charge_e": 2.36}, "Hf": {"coordination": 6.8, "bond_A": 2.138, "bader_charge_e": 2.73}, "O": {"coordination": 3.4, "bond_A": 2.129, "bader_charge_e": -1.35}}, "mean_stress_in_the_plane_GPa": 3.8}, "r²SCAN": {"a_b_c_A": [5.295, 5.061, 4.95]}, "PBEsol": {"a_b_c_A": [5.271, 5.049, 4.936]}, "LDA": {"a_b_c_A": [5.222, 5.008, 4.894]}, "gap_eV": {"r²SCAN+rVV10": 3.39, "r²SCAN": 3.36, "PBEsol": 3.01, "LDA": 3.05, "HSE06": 4.67}, "last_filled_and_first_empty_levels'_shifts_from_the_polar_phase_eV": {"HSE06": [-0.11, -0.11]}}, "tetragonal (P4₂/nmc)": {"search": "PET-MAD relaxed 1 start, of which 0 kept this phase, and r²SCAN+rVV10 refined 1.", "not_found": "In r²SCAN+rVV10 it relaxed to a structure nearer to the monoclinic phase. It ended 0.05 Å rms from the pure monoclinic phase, with 0 atoms over 0.7 Å from its sites, and 6% of the way to the Pbcn phase. That end lies at -41.2 meV per formula unit from the polar phase."}, "non-polar orthorhombic (Pbcn)": {"search": "PET-MAD relaxed 18 starts, of which 17 kept this phase, and r²SCAN+rVV10 refined 1.", "r²SCAN+rVV10": {"a_b_c_A": [5.274, 5.048, 5.549], "volume_per_cation_site_A3": 36.94, "by_element": {"Ti": {"coordination": 5.7, "bond_A": 1.992, "bader_charge_e": 2.38}, "Hf": {"coordination": 5.9, "bond_A": 2.099, "bader_charge_e": 2.75}, "O": {"coordination": 2.9, "bond_A": 2.091, "bader_charge_e": -1.36}}, "mean_stress_in_the_plane_GPa": 9.0}, "r²SCAN": {"a_b_c_A": [5.295, 5.061, 5.568]}, "PBEsol": {"a_b_c_A": [5.271, 5.049, 5.551]}, "LDA": {"a_b_c_A": [5.222, 5.008, 5.493]}, "gap_eV": {"r²SCAN+rVV10": 3.63, "r²SCAN": 3.56, "PBEsol": 3.23, "LDA": 3.32, "HSE06": 4.92}, "last_filled_and_first_empty_levels'_shifts_from_the_polar_phase_eV": {"HSE06": [-0.19, 0.07]}}, "best-oriented polar": {"search": "PET-MAD relaxed 18 starts, of which 18 kept this phase, and r²SCAN+rVV10 refined 2.", "r²SCAN+rVV10": {"a_b_c_A": [5.274, 5.048, 4.977], "angles_deg": [90.3, 90.0, 90.0], "volume_per_cation_site_A3": 33.13, "by_element": {"Ti": {"coordination": 5.7, "bond_A": 2.007, "bader_charge_e": 2.36}, "Hf": {"coordination": 6.7, "bond_A": 2.132, "bader_charge_e": 2.73}, "O": {"coordination": 3.4, "bond_A": 2.122, "bader_charge_e": -1.35}}, "mean_stress_in_the_plane_GPa": 2.5}, "r²SCAN": {"a_b_c_A": [5.295, 5.061, 4.994], "angles_deg": [90.3, 90.0, 90.0]}, "PBEsol": {"a_b_c_A": [5.271, 5.049, 4.976], "angles_deg": [90.3, 90.0, 90.0]}, "LDA": {"a_b_c_A": [5.222, 5.008, 4.931], "angles_deg": [90.2, 90.0, 90.0]}, "gap_eV": {"r²SCAN+rVV10": 3.39, "r²SCAN": 3.41, "PBEsol": 3.01, "LDA": 3.02, "HSE06": 4.69}, "last_filled_and_first_empty_levels'_shifts_from_the_polar_phase_eV": {"HSE06": [-0.01, 0.01]}}}, "r²SCAN+rVV10_structure_of_the_polar_phase": {"cell_A": [[10.549, 0.0, 0.0], [0.0, 10.097, 0.0], [-0.004, -0.049, 10.009]], "fractional_positions": {"Ti": "0.0226 0.0014 0.0033; 0.2277 0.5006 0.2562", "Hf": "0.0165 0.0087 0.4999; 0.9853 0.2384 0.2463; 0.9829 0.2403 0.7522; 0.0193 0.5091 0.0031; 0.0140 0.5075 0.4996; 0.9866 0.7420 0.2515; 0.9846 0.7434 0.7500; 0.2345 0.0098 0.2490; 0.2319 0.0067 0.7533; 0.2635 0.2437 0.0009; 0.2657 0.2412 0.5008; 0.2324 0.5092 0.7484; 0.2680 0.7398 0.0026; 0.2641 0.7388 0.4954; 0.5146 0.0101 0.0000; 0.5151 0.0082 0.4993; 0.4863 0.2452 0.2520; 0.4829 0.2437 0.7498; 0.5168 0.5104 0.9979; 0.5154 0.5084 0.4983; 0.4842 0.7412 0.2487; 0.4820 0.7427 0.7474; 0.7351 0.0082 0.2473; 0.7329 0.0105 0.7492; 0.7670 0.2417 0.9980; 0.7669 0.2421 0.4986; 0.7358 0.5078 0.2491; 0.7344 0.5105 0.7502; 0.7659 0.7458 0.0017; 0.7651 0.7430 0.4999", "O": "0.1372 0.1454 0.1274; 0.1157 0.1446 0.3768; 0.1352 0.1443 0.6285; 0.1076 0.1373 0.8815; 0.0698 0.4102 0.1828; 0.1847 0.4113 0.4245; 0.0667 0.4089 0.6771; 0.1821 0.4085 0.9258; 0.1439 0.6366 0.1318; 0.1132 0.6417 0.3766; 0.1330 0.6453 0.6262; 0.1147 0.6472 0.8790; 0.0665 0.9103 0.1724; 0.1811 0.9076 0.4247; 0.0662 0.9101 0.6784; 0.1814 0.9116 0.9353; 0.3861 0.1148 0.1258; 0.3650 0.1058 0.3750; 0.3840 0.1066 0.6253; 0.3609 0.1097 0.8758; 0.3136 0.3549 0.1847; 0.4341 0.3380 0.4329; 0.3163 0.3422 0.6789; 0.4320 0.3418 0.9316; 0.3929 0.6145 0.1182; 0.3592 0.6015 0.3659; 0.3828 0.6066 0.6198; 0.3647 0.6066 0.8711; 0.3186 0.8448 0.1784; 0.4319 0.8379 0.4302; 0.3140 0.8402 0.6783; 0.4309 0.8440 0.9258; 0.6375 0.1445 0.1243; 0.6153 0.1440 0.3735; 0.6340 0.1456 0.6238; 0.6110 0.1441 0.8745; 0.5674 0.4108 0.1790; 0.6830 0.4093 0.4282; 0.5660 0.4121 0.6802; 0.6849 0.4109 0.9284; 0.6401 0.6435 0.1241; 0.6141 0.6432 0.3738; 0.6341 0.6445 0.6237; 0.6145 0.6469 0.8741; 0.5667 0.9100 0.1779; 0.6829 0.9106 0.4289; 0.5655 0.9103 0.6783; 0.6832 0.9120 0.9304; 0.8916 0.1015 0.1165; 0.8664 0.1061 0.3706; 0.8843 0.1067 0.6217; 0.8591 0.1137 0.8689; 0.8195 0.3390 0.1789; 0.9337 0.3399 0.4275; 0.8172 0.3426 0.6778; 0.9337 0.3449 0.9295; 0.8894 0.6080 0.1257; 0.8643 0.6069 0.3751; 0.8846 0.6076 0.6253; 0.8656 0.6143 0.8760; 0.8171 0.8388 0.1831; 0.9332 0.8408 0.4301; 0.8168 0.8412 0.6815; 0.9369 0.8556 0.9334"}}, "run_times": ["one phase's search with PET-MAD, and its r²SCAN+rVV10 relaxations in our DFT code, 5 runs (96 atoms): 180 to 421 s each on 4 vCPUs (AMD EPYC).", "one phase's search with PET-MAD, and its r²SCAN+rVV10 relaxations in our DFT code, 5 runs (96 atoms): 135 to 474 s each on 8 vCPUs (AMD EPYC).", "tighter r²SCAN+rVV10 relaxations of the phases in our DFT code, 6 runs (96 atoms): 58 to 371 s each on 8 vCPUs (AMD EPYC, Intel Xeon).", "one phase's r²SCAN+rVV10 relaxations in our DFT code as a clamped film, with starts and steps from PET-MAD, 6 runs (96 atoms): 172 to 550 s each on 8 vCPUs (AMD EPYC, Intel Xeon).", "r²SCAN+rVV10 single points in our DFT code, with a search for lower electronic states and Bader charges (96 atoms): 2,952 s on 8 vCPUs (Intel Xeon).", "the phases, bands and saddle relaxed again in r²SCAN, in our DFT code, with steps from PET-MAD (96 atoms): 7,558 s on 8 vCPUs (Intel Xeon).", "tighter r²SCAN relaxations of the phases in our DFT code (96 atoms): 331 s on 8 vCPUs (AMD EPYC).", "r²SCAN single points in our DFT code, with a search for lower electronic states (96 atoms): 1,071 s on 8 vCPUs (AMD EPYC).", "the phases, bands and saddle relaxed again in PBEsol, in our DFT code, with steps from PET-MAD (96 atoms): 6,967 s on 8 vCPUs (Intel Xeon).", "tighter PBEsol relaxations of the phases in our DFT code (96 atoms): 308 s on 8 vCPUs (AMD EPYC).", "PBEsol single points in our DFT code, with a search for lower electronic states (96 atoms): 252 s on 8 vCPUs (AMD EPYC).", "the phases, bands and saddle relaxed again in LDA, in our DFT code, with steps from PET-MAD (96 atoms): 2,956 s on 8 vCPUs (Intel Xeon).", "tighter LDA relaxations of the phases in our DFT code (96 atoms): 224 s on 8 vCPUs (AMD EPYC).", "LDA single points in our DFT code, with a search for lower electronic states (96 atoms): 334 s on 8 vCPUs (Intel Xeon).", "HSE06 single points in our DFT code, with a search for lower electronic states, 2 runs (96 atoms): 78 to 113 s each on one H100."]}